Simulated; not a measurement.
{"formula": "Nd2Mn3Cu9P7", "space_group": "P-6", "property": "optical response and colour of a metal", "method": {"name": "r²SCAN", "program": "our DFT code", "known_error": "In our tests on 21 metals, its reflectance near 633 nm missed the measured one by 4 percentage points in the median, but by 19 to 28 in copper, TiN and AuAl₂, and in an earlier test by 38 in VN."}, "notes": ["The spectrum is that of independent particles, without local fields or spin–orbit coupling. The free electrons' damping isn't calculated, but taken as 0.1 eV. The transitions between bands are smeared by 0.1 eV, and their lifetimes, which would smooth peaks and dips, are left out.", "A reflectance is a flat surface's at normal incidence, and the colour is that of its mirror reflection in daylight. They and ε are means over polarisations. The film is free-standing and has that mean ε, and the sunlight is AM1.5G. The sphere is far smaller than the wavelength, and a value for a range is a mean over photon energy.", "The lowest plasmon is taken as the first energy at which ε₁ rises through zero with an ε₂ under 2, or under 5 if that zero is sharp. The strongest peak of energy loss can lie far higher. Over 8 eV ε₁ often grazes zero, so the plasmon can be many eV wide, and another zero could have counted. Its energy hasn't been tested against measurement.", "The remaining notes are on the crystal's structure and ground state.", "Nd is calculated as trivalent, with its 4f electrons held in the core, so their moment and levels are left out. Its PAW file is pslibrary's, regenerated with an added f projector that was set by agreement with VASP.", "r²SCAN can give a metal moments that are too large, or that the real one lacks, and can choose the wrong order."], "caution": "The crystal's structure or ground state is in some doubt; see the notes after the results.", "values": {"unscreened_plasma_energy_of_free_electrons_eV": 1.18, "least_unscreened_plasma_energy_over_polarisations_eV": 0.87, "polarisation_of_plasmon_and_onset": "along c", "lowest_plasmon_eV": 17.13, "interband_onset_eV": null, "reflectance_percent": {"450 nm": 47, "550 nm": 50, "633 nm": 50, "650 nm": 50}, "permittivity_at_633_nm": {"ε1": 10, "ε2": 21}, "interband_ε2": {"0.5 eV": 16, "0.75 eV": 13, "1 eV": 17, "1.25 eV": 21, "1.5 eV": 24, "2 eV": 21, "3 eV": 15, "5 eV": 8.4}, "colour_CIELAB": {"L*": 76, "a*": -1, "b*": 3, "C*": 3}, "sunlight_absorbed_by_an_opaque_piece_percent": 51, "daylight_through_a_10_nm_film_percent": 22, "width_of_hyperbolic_range_eV": 0.0, "absorption_of_a_small_sphere_in_water_um2_per_um3": {"400 to 700 nm": 12, "700 to 1350 nm": 3.3}, "mean_interband_ε2_from_800_to_2500_nm": 18}, "structure": {"cell": {"a": 9.569, "c": 3.844}, "sites": [["Nd", "1a", 0, 0, 0], ["Nd", "1d", "1/3", "2/3", 0.5], ["Mn", "3j", 0.4481, 0.2095, 0], ["Cu", "3j", 0.0934, 0.7171, 0], ["Cu", "3k", 0.0405, 0.2833, 0.5], ["Cu", "3k", 0.5049, 0.4522, 0.5], ["P", "1f", "2/3", "1/3", 0.5], ["P", "3j", 0.0776, 0.4519, 0], ["P", "3k", 0.2509, 0.2138, 0.5]], "relaxed_in": "r²SCAN", "starting_structure": "a measured one from the Crystallography Open Database"}, "ground_state": {"method": "r²SCAN", "program": "our DFT code", "energy_above_hull_meV_per_atom": 0, "magnetic_order_without_4f_moments": "ferrimagnetic", "kind_of_order_is_decided_in_this_method": false}, "notes_on_the_results": {"notes": ["The free electrons' plasma energy is 1.18 eV (0.9 across c and 1.6 along c). The plasmon is given for light polarised along c, where the crystal conducts best. That polarisation's ε₁ first rises through zero at 0.34 eV, but with an ε₂ of 28 that is too damped to count as a plasmon. The lowest zero that is sharp, or has little loss, is the plasmon at 17.13 eV.", "Up to 8 eV, the mean ε₂ of the transitions between bands has a local peak of 24 at 1.5 eV. For light polarised along c, the ε₂ of the transitions between bands is already over 1 at 0.3 eV, the lowest energy that is looked at, so no onset is given. A clear window, in which it stays under 1 just above the plasmon, is looked for only where the plasmon lies under 5 eV.", "At 633 nm, depending on the polarisation, it reflects 51% across c and 49% along c, a contrast of 2 points.", "The absorption of a small sphere of it in water has no strong, clear peak between 0.5 and 5 eV, but rises to 50 μm² per μm³ by 5 eV. The sphere's plasmon needs ε₁ near −3.5 and a small ε₂.", "From 6.32 eV to 6.60 eV, ε₁ is negative for one polarisation and positive for another, and that is the widest of several such stretches. But to count as hyperbolic it has to be larger in size than ε₂ in both, and no such range is 0.05 eV wide. Within that stretch it comes nearest at 6.41 eV, where ε is −0.16 + 8.7i across c and 0.30 + 8.0i along c.", "r²SCAN puts the filled d bands of Cu too high, so any transitions from them begin too low, in a true metal by some tenths of an eV. These are the figures of the magnetic order that is given, and can change much with that order. The plasma energy and colour can be far off if the moments are false. Its magnetic order, with its orbitals, has less symmetry than the structure, and so adds to any difference between polarisations. Domains, or warmth, would average that part out. The 4f electrons of Nd are held in the core, so every transition from or to them is missing.", "The remaining notes are on the crystal's structure and ground state.", "The magnetic order is undecided, since the lowest states are too close to rank with confidence.", "A non-collinear magnetic order, of which none was calculated, is likely to be lower.", "In its magnetic order, a distortion shifts atoms by up to 0.03 Å, which is averaged out in the structure that is given."]}, "run_times": {"this_property": ["Our DFT code, r²SCAN single point with independent-particle optics (21 atoms, 468 k-points, 259 bands, k·p interpolation between the k-points, spin-polarised): 9.6 min on 16 vCPUs (AMD EPYC)."]}}